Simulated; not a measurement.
{"formula": "HfNbAl4", "space_group": "F-43m", "property": "electric field gradients and quadrupole couplings", "method": {"name": "r²SCAN", "program": "dft", "known_error": "In our tests on 74 crystals, 83 quadrupole couplings of various elements lay typically 10% from the measured ones, and within 25% four times in five, though small ones can be far off."}, "notes": ["The gradients are for atoms at rest. Vzz is the tensor's principal value of largest size. A coupling is the size of eQVzz/h, for the isotope's tabulated quadrupole moment Q (Stone, IAEA, INDC(NDS)-0833, 2021).", "Spin–orbit coupling is left out, which can move the gradients at and beside Hf. In our tests it moved some heavy elements' by next to nothing, and Bi's in Bi₂Se₃ by over half."], "values": {"sites": {"Hf": {"Vzz_1e21_V_per_m2": 0.0}, "Nb": {"Vzz_1e21_V_per_m2": 0.0}, "Al": {"Vzz_1e21_V_per_m2": 0.2, "asymmetry": 0.0, "Vzz_axis": "along ⟨111⟩", "isotope": "27Al", "quadrupole_coupling_size_MHz": 0.72, "highest_NQR_line_MHz": 0.216}}}, "structure": {"cell": {"a": 7.33}, "sites": [["Hf", "4a", 0, 0, 0], ["Nb", "4c", 0.25, 0.25, 0.25], ["Al", "16e", 0.6254, 0.6254, 0.6254]], "relaxed_in": "r²SCAN", "starting_structure": "a calculated one from the Alexandria database"}, "ground_state": {"method": "r²SCAN", "program": "dft", "energy_above_hull_meV_per_atom": 54, "magnetic_order": "none"}, "notes_on_the_results": {"notes": ["Among the atoms of Al, Vzz lies along 4 different directions.", "By Löwdin's projections, Al's p orbital along the axis of Vzz holds 0.69 electrons, and the two across it 0.82 each on average. These counts move charge from anions to cations, so they compare only between sites with like neighbours, and to about 0.03 electron. In our tests an imbalance of under 0.2 electron followed the gradient poorly."]}, "run_times": {"this_property": ["r²SCAN single point with electric field gradients, 2 runs (6 atoms): 10 s (12×12×12 k-mesh) and 15 s (16×16×16 k-mesh) on 4 vCPUs (AMD EPYC).", "r²SCAN single point (6 atoms, 1,024 k-points): 12 s on 4 vCPUs (AMD EPYC).", "Together these used 2.5 vCPU-minutes."]}}